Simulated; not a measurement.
{"material": "amorphous Y₂Zr₂O₇ on 4H-SiC", "family": "amorphous insulators on GaN and silicon carbide", "design": {"channel": "4H-SiC", "host": "Zr", "guest": "Y", "share": 0.5, "nitrogen": 0}, "what": "one periodic stack of amorphous Y₂Zr₂O₇ and 4H-SiC(0001), with two interfaces", "formula": "Y16Zr16C120H24O68Si120", "method": "Quenched from the melt with the learned potential PET-MAD, and partly relaxed in r²SCAN with the channel's inner planes held. The barriers use this stack's line-up, HSE06 edges for the channel, and dielectric-dependent PBE0 edges for the vibrating glass. The channel is two mirrored halves, whose backs are capped with hydrogen and face each other across a gap.", "check_against_measurements": {"summary": "Barriers for holes were compared with 18 photoemission values from three groups, mostly of simple oxides on GaN. A change of insulator within one group's values was 0.63 eV off, against 1.03 eV for predicting no change, but among the metal oxides alone it was hardly better than predicting no change. Barriers for electrons failed the same check (1.6 eV off, no better than no change), and oxynitrides, the interface's own dipole and the other properties are unchecked.", "properties": {"barrier for holes": {"bar": "missed, with an error in a change of 0.63 eV, where 0.5 was allowed and predicting no change gives 1.03", "least_change_taken_as_resolved": "0.65 eV"}}, "failed": {"barrier for electrons": "an error in a change of 1.63 eV, against a bar of 0.50 and 1.60 for predicting no change"}}, "known_limit": "Against 12 measured cases on GaN and SiC, ten of this method's conduction edges were within about 0.8 eV, as often high as low. MgO's was about 3 eV too low, and that of an oxide of Al and Ti 1.5 eV too high. So a change in the barrier for electrons between insulators was no better than predicting none.", "caveats": ["By our own rule, a cell is partly crystallised if its cations' strongest Bragg peak is over half a perfect crystal's. Glassy ones have 0.15 to 0.4 of it, and some lie between.", "The hybrid's gaps of these glasses can miss those of real films by about 2 eV either way. Silica's is 9.9 eV against a measured 8.9 (Afanas'ev and Stesmans, 2000), and MgO's barriers on GaN are 2.3 eV for holes and 0.1 for electrons, against a measured 1.2 and 2.8 (Supardan and colleagues, 2019)."], "quench_ps": 13.8, "partly_crystallised": false, "strongest_bragg_peak_of_the_cations": 0.329, "barriers_ev": {"electrons": 0.072, "holes": 2.516}, "r2scan_gap_at_one_k_point_ev": 2.668, "largest_force_left_ev_angstrom": 0.04, "structure_from_learned_potential": {"lattice_angstrom": [[9.228, 5.328, 0.0], [-9.228, 5.328, 0.0], [0.0, 0.0, 44.852]], "sites_fractional": [["Si", 0.0065, 0.5059, 0.6101], ["Si", 0.1666, 0.8358, 0.612], ["Si", 0.0004, 0.005, 0.6118], ["Si", 0.1712, 0.3394, 0.6096], ["Si", 0.3363, 0.6682, 0.6113], ["Si", 0.3304, 0.1655, 0.612], ["Si", 0.5015, 0.4967, 0.6105], ["Si", 0.6623, 0.8297, 0.612], ["Si", 0.5005, 0.0055, 0.6127], ["Si", 0.6706, 0.3361, 0.6112], ["Si", 0.8331, 0.6733, 0.6117], ["Si", 0.8313, 0.1658, 0.6107], ["C", 0.1712, 0.6716, 0.5971], ["C", 0.3328, 0.0011, 0.5978], ["C", 0.1672, 0.1694, 0.5971], ["C", 0.3372, 0.5034, 0.5964], ["C", 0.5002, 0.8372, 0.5979], ["C", 0.5002, 0.3295, 0.5973], ["C", 0.6658, 0.667, 0.5969], ["C", 0.8314, 0.9986, 0.5979], ["C", 0.6677, 0.1688, 0.5972], ["C", 0.8366, 0.5049, 0.5978], ["C", 0.0014, 0.8382, 0.5977], ["C", 0.9998, 0.3345, 0.5971], ["Si", 0.1678, 0.6681, 0.5549], ["Si", 0.3333, 0.0001, 0.5554], ["Si", 0.1668, 0.1668, 0.5549], ["Si", 0.3342, 0.5009, 0.5547], ["Si", 0.4999, 0.8341, 0.5554], ["Si", 0.4998, 0.3321, 0.5551], ["Si", 0.6665, 0.6669, 0.555], ["Si", 0.8328, 0.9993, 0.5552], ["Si", 0.6666, 0.1669, 0.555], ["Si", 0.8337, 0.5009, 0.5552], ["Si", 0.0002, 0.8343, 0.5553], ["Si", 0.9995, 0.3333, 0.5548], ["C", 0.1667, 0.5, 0.5409], ["C", 0.3333, 0.8333, 0.5409], ["C", 0.1667, 1.0, 0.5409], ["C", 0.3333, 0.3333, 0.5409], ["C", 0.5, 0.6667, 0.5409], ["C", 0.5, 0.1667, 0.5409], ["C", 0.6667, 0.5, 0.5409], ["C", 0.8333, 0.8333, 0.5409], ["C", 0.6667, 1.0, 0.5409], ["C", 0.8333, 0.3333, 0.5409], ["C", 0.0, 0.6667, 0.5409], ["C", 0.0, 0.1667, 0.5409], ["Si", 0.1667, 0.5, 0.4987], ["Si", 0.3333, 0.8333, 0.4987], ["Si", 0.1667, 1.0, 0.4987], ["Si", 0.3333, 0.3333, 0.4987], ["Si", 0.5, 0.6667, 0.4987], ["Si", 0.5, 0.1667, 0.4987], ["Si", 0.6667, 0.5, 0.4987], ["Si", 0.8333, 0.8333, 0.4987], ["Si", 0.6667, 1.0, 0.4987], ["Si", 0.8333, 0.3333, 0.4987], ["Si", 0.0, 0.6667, 0.4987], ["Si", 0.0, 0.1667, 0.4987], ["C", 0.1667, 0.6667, 0.4847], ["C", 0.3333, 0.0, 0.4847], ["C", 0.1667, 0.1667, 0.4847], ["C", 0.3333, 0.5, 0.4847], ["C", 0.5, 0.8333, 0.4847], ["C", 0.5, 0.3333, 0.4847], ["C", 0.6667, 0.6667, 0.4847], ["C", 0.8333, 0.0, 0.4847], ["C", 0.6667, 0.1667, 0.4847], ["C", 0.8333, 0.5, 0.4847], ["C", 0.0, 0.8333, 0.4847], ["C", 0.0, 0.3333, 0.4847], ["Si", 0.1667, 0.6667, 0.4426], ["Si", 0.3333, 0.0, 0.4426], ["Si", 0.1667, 0.1667, 0.4426], ["Si", 0.3333, 0.5, 0.4426], ["Si", 0.5, 0.8333, 0.4426], ["Si", 0.5, 0.3333, 0.4426], ["Si", 0.6667, 0.6667, 0.4426], ["Si", 0.8333, 0.0, 0.4426], ["Si", 0.6667, 0.1667, 0.4426], ["Si", 0.8333, 0.5, 0.4426], ["Si", 0.0, 0.8333, 0.4426], ["Si", 0.0, 0.3333, 0.4426], ["C", 1.0, 0.5, 0.4287], ["C", 0.1667, 0.8333, 0.4287], ["C", 0.0, 0.0, 0.4287], ["C", 0.1667, 0.3333, 0.4287], ["C", 0.3333, 0.6667, 0.4287], ["C", 0.3333, 0.1667, 0.4287], ["C", 0.5, 0.5, 0.4287], ["C", 0.6667, 0.8333, 0.4287], ["C", 0.5, 1.0, 0.4287], ["C", 0.6667, 0.3333, 0.4287], ["C", 0.8333, 0.6667, 0.4287], ["C", 0.8333, 0.1667, 0.4287], ["Si", 1.0, 0.5, 0.3864], ["Si", 0.1667, 0.8333, 0.3864], ["Si", 0.0, 0.0, 0.3864], ["Si", 0.1667, 0.3333, 0.3864], ["Si", 0.3333, 0.6667, 0.3864], ["Si", 0.3333, 0.1667, 0.3864], ["Si", 0.5, 0.5, 0.3864], ["Si", 0.6667, 0.8333, 0.3864], ["Si", 0.5, 1.0, 0.3864], ["Si", 0.6667, 0.3333, 0.3864], ["Si", 0.8333, 0.6667, 0.3864], ["Si", 0.8333, 0.1667, 0.3864], ["C", 0.1667, 0.6667, 0.3724], ["C", 0.3333, 0.0, 0.3724], ["C", 0.1667, 0.1667, 0.3724], ["C", 0.3333, 0.5, 0.3724], ["C", 0.5, 0.8333, 0.3724], ["C", 0.5, 0.3333, 0.3724], ["C", 0.6667, 0.6667, 0.3724], ["C", 0.8333, 0.0, 0.3724], ["C", 0.6667, 0.1667, 0.3724], ["C", 0.8333, 0.5, 0.3724], ["C", 0.0, 0.8333, 0.3724], ["C", 0.0, 0.3333, 0.3724], ["H", 0.1667, 0.6667, 0.3485], ["H", 0.3333, 0.0, 0.3485], ["H", 0.1667, 0.1667, 0.3485], ["H", 0.3333, 0.5, 0.3485], ["H", 0.5, 0.8333, 0.3485], ["H", 0.5, 0.3333, 0.3485], ["H", 0.6667, 0.6667, 0.3485], ["H", 0.8333, 0.0, 0.3485], ["H", 0.6667, 0.1667, 0.3485], ["H", 0.8333, 0.5, 0.3485], ["H", 0.0, 0.8333, 0.3485], ["H", 0.0, 0.3333, 0.3485], ["Si", 0.9995, 0.5044, 0.998], ["Si", 0.1676, 0.8332, 0.0019], ["Si", 0.0005, 0.9975, 0.0001], ["Si", 0.1728, 0.335, 0.9988], ["Si", 0.3346, 0.6677, 0.9991], ["Si", 0.3331, 0.1668, 0.001], ["Si", 0.5035, 0.5042, 0.9989], ["Si", 0.6696, 0.8344, 0.0005], ["Si", 0.501, 0.0004, 0.0014], ["Si", 0.6638, 0.3331, 0.999], ["Si", 0.8337, 0.6666, 0.0013], ["Si", 0.8336, 0.1687, 0.9997], ["C", 0.1678, 0.6658, 0.0136], ["C", 0.3346, 0.0007, 0.0147], ["C", 0.1668, 0.1667, 0.0143], ["C", 0.3363, 0.5027, 0.0131], ["C", 0.5014, 0.8332, 0.014], ["C", 0.4993, 0.3358, 0.0137], ["C", 0.6681, 0.6681, 0.0142], ["C", 0.834, 0.0014, 0.0139], ["C", 0.6666, 0.1676, 0.014], ["C", 0.8325, 0.4993, 0.0138], ["C", 0.0003, 0.8319, 0.0149], ["C", 0.0034, 0.3371, 0.0123], ["Si", 0.1666, 0.6657, 0.0559], ["Si", 0.3336, 0.0004, 0.0566], ["Si", 0.1665, 0.1669, 0.0561], ["Si", 0.3337, 0.5003, 0.0556], ["Si", 0.5003, 0.8332, 0.0562], ["Si", 0.5, 0.3342, 0.0559], ["Si", 0.6667, 0.6667, 0.0563], ["Si", 0.8334, 0.0004, 0.056], ["Si", 0.6668, 0.1671, 0.0561], ["Si", 0.8333, 0.4996, 0.0559], ["Si", 0.9999, 0.8331, 0.0566], ["Si", 0.0008, 0.3344, 0.0552], ["C", 0.1667, 0.5, 0.0701], ["C", 0.3333, 0.8333, 0.0701], ["C", 0.1667, 1.0, 0.0701], ["C", 0.3333, 0.3333, 0.0701], ["C", 0.5, 0.6667, 0.0701], ["C", 0.5, 0.1667, 0.0701], ["C", 0.6667, 0.5, 0.0701], ["C", 0.8333, 0.8333, 0.0701], ["C", 0.6667, 1.0, 0.0701], ["C", 0.8333, 0.3333, 0.0701], ["C", 0.0, 0.6667, 0.0701], ["C", 0.0, 0.1667, 0.0701], ["Si", 0.1667, 0.5, 0.1123], ["Si", 0.3333, 0.8333, 0.1123], ["Si", 0.1667, 1.0, 0.1123], ["Si", 0.3333, 0.3333, 0.1123], ["Si", 0.5, 0.6667, 0.1123], ["Si", 0.5, 0.1667, 0.1123], ["Si", 0.6667, 0.5, 0.1123], ["Si", 0.8333, 0.8333, 0.1123], ["Si", 0.6667, 1.0, 0.1123], ["Si", 0.8333, 0.3333, 0.1123], ["Si", 0.0, 0.6667, 0.1123], ["Si", 0.0, 0.1667, 0.1123], ["C", 0.1667, 0.6667, 0.1263], ["C", 0.3333, 0.0, 0.1263], ["C", 0.1667, 0.1667, 0.1263], ["C", 0.3333, 0.5, 0.1263], ["C", 0.5, 0.8333, 0.1263], ["C", 0.5, 0.3333, 0.1263], ["C", 0.6667, 0.6667, 0.1263], ["C", 0.8333, 0.0, 0.1263], ["C", 0.6667, 0.1667, 0.1263], ["C", 0.8333, 0.5, 0.1263], ["C", 0.0, 0.8333, 0.1263], ["C", 0.0, 0.3333, 0.1263], ["Si", 0.1667, 0.6667, 0.1684], ["Si", 0.3333, 0.0, 0.1684], ["Si", 0.1667, 0.1667, 0.1684], ["Si", 0.3333, 0.5, 0.1684], ["Si", 0.5, 0.8333, 0.1684], ["Si", 0.5, 0.3333, 0.1684], ["Si", 0.6667, 0.6667, 0.1684], ["Si", 0.8333, 0.0, 0.1684], ["Si", 0.6667, 0.1667, 0.1684], ["Si", 0.8333, 0.5, 0.1684], ["Si", 0.0, 0.8333, 0.1684], ["Si", 0.0, 0.3333, 0.1684], ["C", 1.0, 0.5, 0.1823], ["C", 0.1667, 0.8333, 0.1823], ["C", 0.0, 0.0, 0.1823], ["C", 0.1667, 0.3333, 0.1823], ["C", 0.3333, 0.6667, 0.1823], ["C", 0.3333, 0.1667, 0.1823], ["C", 0.5, 0.5, 0.1823], ["C", 0.6667, 0.8333, 0.1823], ["C", 0.5, 1.0, 0.1823], ["C", 0.6667, 0.3333, 0.1823], ["C", 0.8333, 0.6667, 0.1823], ["C", 0.8333, 0.1667, 0.1823], ["Si", 1.0, 0.5, 0.2245], ["Si", 0.1667, 0.8333, 0.2245], ["Si", 0.0, 0.0, 0.2245], ["Si", 0.1667, 0.3333, 0.2245], ["Si", 0.3333, 0.6667, 0.2245], ["Si", 0.3333, 0.1667, 0.2245], ["Si", 0.5, 0.5, 0.2245], ["Si", 0.6667, 0.8333, 0.2245], ["Si", 0.5, 1.0, 0.2245], ["Si", 0.6667, 0.3333, 0.2245], ["Si", 0.8333, 0.6667, 0.2245], ["Si", 0.8333, 0.1667, 0.2245], ["C", 0.1667, 0.6667, 0.2386], ["C", 0.3333, 0.0, 0.2386], ["C", 0.1667, 0.1667, 0.2386], ["C", 0.3333, 0.5, 0.2386], ["C", 0.5, 0.8333, 0.2386], ["C", 0.5, 0.3333, 0.2386], ["C", 0.6667, 0.6667, 0.2386], ["C", 0.8333, 0.0, 0.2386], ["C", 0.6667, 0.1667, 0.2386], ["C", 0.8333, 0.5, 0.2386], ["C", 0.0, 0.8333, 0.2386], ["C", 0.0, 0.3333, 0.2386], ["H", 0.1667, 0.6667, 0.2625], ["H", 0.3333, 0.0, 0.2625], ["H", 0.1667, 0.1667, 0.2625], ["H", 0.3333, 0.5, 0.2625], ["H", 0.5, 0.8333, 0.2625], ["H", 0.5, 0.3333, 0.2625], ["H", 0.6667, 0.6667, 0.2625], ["H", 0.8333, 0.0, 0.2625], ["H", 0.6667, 0.1667, 0.2625], ["H", 0.8333, 0.5, 0.2625], ["H", 0.0, 0.8333, 0.2625], ["H", 0.0, 0.3333, 0.2625], ["Zr", 0.0142, 0.2308, 0.6736], ["O", 0.8042, 0.992, 0.7674], ["O", 0.6822, 0.3427, 0.6482], ["O", 0.1594, 0.8404, 0.649], ["O", 0.6903, 0.4692, 0.793], ["O", 0.6639, 0.7818, 0.807], ["O", 0.5022, 0.4823, 0.6462], ["Zr", 0.3911, 0.9396, 0.7293], ["O", 0.1716, 0.1775, 0.9055], ["O", 0.8288, 0.1545, 0.648], ["O", 0.8796, 0.7991, 0.9104], ["O", 0.5963, 0.7684, 0.9045], ["Zr", 0.9451, 0.0203, 0.7327], ["O", 0.4897, 0.4197, 0.7055], ["Y", 0.4734, 0.0825, 0.8669], ["O", 0.0563, 0.6665, 0.704], ["Y", 0.6431, 0.9766, 0.679], ["O", 0.2072, 0.8576, 0.7576], ["O", 0.8314, 0.6713, 0.9641], ["O", 0.8517, 0.4275, 0.8419], ["Y", 0.3816, 0.3265, 0.9288], ["O", 0.1689, 0.8336, 0.9655], ["O", 0.7226, 0.2463, 0.7751], ["Zr", 0.6879, 0.6728, 0.9308], ["O", 0.4386, 0.9235, 0.9076], ["O", 0.4113, 0.1596, 0.9077], ["Zr", 0.5015, 0.8287, 0.9369], ["O", 0.9216, 0.0247, 0.8499], ["O", 0.6452, 0.8174, 0.6486], ["Y", 0.4576, 0.2726, 0.8059], ["O", 0.6637, 0.8259, 0.9631], ["Zr", 0.1406, 0.9779, 0.6772], ["O", 0.2145, 0.1579, 0.8123], ["Zr", 0.8047, 0.6941, 0.8045], ["O", 0.6507, 0.8052, 0.7135], ["O", 0.1217, 0.1621, 0.7017], ["Zr", 0.0054, 0.7064, 0.7452], ["O", 0.9965, 0.3869, 0.6955], ["Y", 0.0823, 0.9829, 0.8801], ["O", 0.9786, 0.9054, 0.7966], ["Zr", 0.8759, 0.4251, 0.7973], ["O", 0.6471, 0.0179, 0.8475], ["O", 0.5108, 0.026, 0.649], ["O", 0.7669, 0.6627, 0.8491], ["Y", 0.2864, 0.3431, 0.7326], ["O", 0.7304, 0.4181, 0.7135], ["O", 0.9577, 0.4944, 0.7549], ["Zr", 0.0131, 0.1102, 0.8034], ["O", 0.3462, 0.6802, 0.962], ["O", 0.9314, 0.2501, 0.9044], ["Y", 0.1939, 0.9208, 0.8067], ["O", 0.835, 0.1744, 0.9635], ["O", 0.5863, 0.1075, 0.7125], ["Zr", 0.6164, 0.466, 0.7445], ["O", 0.4883, 0.5597, 0.7558], ["O", 0.4997, 0.8815, 0.7627], ["O", 0.1907, 0.3316, 0.9625], ["O", 0.6571, 0.3279, 0.9633], ["Y", 0.811, 0.33, 0.9313], ["Y", 0.8155, 0.2798, 0.7292], ["Y", 0.0123, 0.1622, 0.9371], ["O", 0.9333, 0.2548, 0.8115], ["O", 0.9856, 0.6667, 0.7977], ["O", 0.336, 0.6581, 0.6483], ["O", 0.2326, 0.9553, 0.8532], ["O", 0.1714, 0.3493, 0.646], ["O", 0.3346, 0.1587, 0.9643], ["Y", 0.6367, 0.0395, 0.7974], ["O", 0.8326, 0.6816, 0.6479], ["Y", 0.5033, 0.2343, 0.6807], ["Y", 0.8553, 0.2266, 0.8606], ["O", 0.1552, 0.8678, 0.9109], ["O", 0.3716, 0.7979, 0.7009], ["Zr", 0.6127, 0.7764, 0.7568], ["O", 0.3159, 0.1515, 0.6491], ["O", 0.6931, 0.2607, 0.8871], ["O", 0.4455, 0.0646, 0.8095], ["O", 0.5928, 0.4956, 0.9054], ["Y", 0.7015, 0.8394, 0.8565], ["Y", 0.5004, 0.6162, 0.6797], ["O", 0.5161, 0.5176, 0.9622], ["O", 0.9961, 0.9883, 0.9645], ["Zr", 0.1874, 0.6001, 0.6827], ["Zr", 0.996, 0.7059, 0.9335], ["O", 0.529, 0.3139, 0.8513], ["O", 0.0024, 0.8795, 0.7159], ["O", 0.0102, 0.0245, 0.6491], ["O", 0.4388, 0.2859, 0.7578], ["O", 0.0261, 0.5225, 0.6467], ["O", 0.2841, 0.5079, 0.7036], ["Zr", 0.3314, 0.999, 0.9356], ["Zr", 0.7138, 0.4567, 0.8714], ["O", 0.086, 0.1835, 0.7598], ["O", 0.849, 0.1018, 0.7069], ["O", 0.4922, 0.9883, 0.9642], ["O", 0.991, 0.5225, 0.9614], ["O", 0.3123, 0.0485, 0.7046], ["Y", 0.8591, 0.5323, 0.6729], ["O", 0.791, 0.6872, 0.755], ["O", 0.8788, 0.5385, 0.9067]]}, "structure_after_r2scan": {"lattice_angstrom": [[9.228, 5.328, 0.0], [-9.228, 5.328, 0.0], [0.0, 0.0, 44.852]], "sites_fractional": [["Si", 0.0049, 0.5039, 0.61], ["Si", 0.1654, 0.834, 0.6114], ["Si", 0.999, 0.0027, 0.6113], ["Si", 0.1692, 0.3374, 0.6095], ["Si", 0.3348, 0.6661, 0.6113], ["Si", 0.3288, 0.1638, 0.6118], ["Si", 0.5002, 0.4959, 0.6105], ["Si", 0.6612, 0.8276, 0.6119], ["Si", 0.4993, 0.0039, 0.6123], ["Si", 0.6691, 0.3344, 0.6111], ["Si", 0.8322, 0.6711, 0.6116], ["Si", 0.8297, 0.1636, 0.6104], ["C", 0.1698, 0.6697, 0.5971], ["C", 0.3319, 0.9997, 0.5976], ["C", 0.166, 0.1681, 0.5971], ["C", 0.3355, 0.5015, 0.5964], ["C", 0.499, 0.8354, 0.598], ["C", 0.4989, 0.3287, 0.5974], ["C", 0.6651, 0.6655, 0.5969], ["C", 0.8301, 0.9967, 0.5977], ["C", 0.6666, 0.1675, 0.597], ["C", 0.8354, 0.5031, 0.5977], ["C", 0.0, 0.8362, 0.5975], ["C", 0.9983, 0.3328, 0.597], ["Si", 0.1677, 0.6677, 0.5549], ["Si", 0.3331, 0.9998, 0.5553], ["Si", 0.1668, 0.1667, 0.5549], ["Si", 0.334, 0.5005, 0.5547], ["Si", 0.4996, 0.8337, 0.5554], ["Si", 0.4995, 0.3318, 0.5551], ["Si", 0.6664, 0.6667, 0.555], ["Si", 0.8325, 0.9987, 0.5552], ["Si", 0.6664, 0.1667, 0.555], ["Si", 0.8335, 0.5005, 0.5552], ["Si", 0.9999, 0.834, 0.5552], ["Si", 0.9992, 0.333, 0.5548], ["C", 0.1667, 0.5, 0.5409], ["C", 0.3333, 0.8333, 0.5409], ["C", 0.1667, 1.0, 0.5409], ["C", 0.3333, 0.3333, 0.5409], ["C", 0.5, 0.6667, 0.5409], ["C", 0.5, 0.1667, 0.5409], ["C", 0.6667, 0.5, 0.5409], ["C", 0.8333, 0.8333, 0.5409], ["C", 0.6667, 1.0, 0.5409], ["C", 0.8333, 0.3333, 0.5409], ["C", 0.0, 0.6667, 0.5409], ["C", 0.0, 0.1667, 0.5409], ["Si", 0.1667, 0.5, 0.4987], ["Si", 0.3333, 0.8333, 0.4987], ["Si", 0.1667, 1.0, 0.4987], ["Si", 0.3333, 0.3333, 0.4987], ["Si", 0.5, 0.6667, 0.4987], ["Si", 0.5, 0.1667, 0.4987], ["Si", 0.6667, 0.5, 0.4987], ["Si", 0.8333, 0.8333, 0.4987], ["Si", 0.6667, 1.0, 0.4987], ["Si", 0.8333, 0.3333, 0.4987], ["Si", 0.0, 0.6667, 0.4987], ["Si", 0.0, 0.1667, 0.4987], ["C", 0.1667, 0.6667, 0.4847], ["C", 0.3333, 0.0, 0.4847], ["C", 0.1667, 0.1667, 0.4847], ["C", 0.3333, 0.5, 0.4847], ["C", 0.5, 0.8333, 0.4847], ["C", 0.5, 0.3333, 0.4847], ["C", 0.6667, 0.6667, 0.4847], ["C", 0.8333, 0.0, 0.4847], ["C", 0.6667, 0.1667, 0.4847], ["C", 0.8333, 0.5, 0.4847], ["C", 0.0, 0.8333, 0.4847], ["C", 0.0, 0.3333, 0.4847], ["Si", 0.1667, 0.6667, 0.4426], ["Si", 0.3333, 0.0, 0.4426], ["Si", 0.1667, 0.1667, 0.4426], ["Si", 0.3333, 0.5, 0.4426], ["Si", 0.5, 0.8333, 0.4426], ["Si", 0.5, 0.3333, 0.4426], ["Si", 0.6667, 0.6667, 0.4426], ["Si", 0.8333, 0.0, 0.4426], ["Si", 0.6667, 0.1667, 0.4426], ["Si", 0.8333, 0.5, 0.4426], ["Si", 0.0, 0.8333, 0.4426], ["Si", 0.0, 0.3333, 0.4426], ["C", 1.0, 0.5, 0.4287], ["C", 0.1667, 0.8333, 0.4287], ["C", 0.0, 0.0, 0.4287], ["C", 0.1667, 0.3333, 0.4287], ["C", 0.3333, 0.6667, 0.4287], ["C", 0.3333, 0.1667, 0.4287], ["C", 0.5, 0.5, 0.4287], ["C", 0.6667, 0.8333, 0.4287], ["C", 0.5, 1.0, 0.4287], ["C", 0.6667, 0.3333, 0.4287], ["C", 0.8333, 0.6667, 0.4287], ["C", 0.8333, 0.1667, 0.4287], ["Si", 1.0, 0.5, 0.3864], ["Si", 0.1667, 0.8333, 0.3864], ["Si", 0.0, 0.0, 0.3864], ["Si", 0.1667, 0.3333, 0.3864], ["Si", 0.3333, 0.6667, 0.3864], ["Si", 0.3333, 0.1667, 0.3864], ["Si", 0.5, 0.5, 0.3864], ["Si", 0.6667, 0.8333, 0.3864], ["Si", 0.5, 1.0, 0.3864], ["Si", 0.6667, 0.3333, 0.3864], ["Si", 0.8333, 0.6667, 0.3864], ["Si", 0.8333, 0.1667, 0.3864], ["C", 0.1667, 0.6667, 0.3724], ["C", 0.3333, 0.0, 0.3724], ["C", 0.1667, 0.1667, 0.3724], ["C", 0.3333, 0.5, 0.3724], ["C", 0.5, 0.8333, 0.3724], ["C", 0.5, 0.3333, 0.3724], ["C", 0.6667, 0.6667, 0.3724], ["C", 0.8333, 0.0, 0.3724], ["C", 0.6667, 0.1667, 0.3724], ["C", 0.8333, 0.5, 0.3724], ["C", 0.0, 0.8333, 0.3724], ["C", 0.0, 0.3333, 0.3724], ["H", 0.1667, 0.6667, 0.3485], ["H", 0.3333, 0.0, 0.3485], ["H", 0.1667, 0.1667, 0.3485], ["H", 0.3333, 0.5, 0.3485], ["H", 0.5, 0.8333, 0.3485], ["H", 0.5, 0.3333, 0.3485], ["H", 0.6667, 0.6667, 0.3485], ["H", 0.8333, 0.0, 0.3485], ["H", 0.6667, 0.1667, 0.3485], ["H", 0.8333, 0.5, 0.3485], ["H", 0.0, 0.8333, 0.3485], ["H", 0.0, 0.3333, 0.3485], ["Si", 0.9983, 0.5027, 0.998], ["Si", 0.1659, 0.8315, 0.0018], ["Si", 0.9995, 0.9961, 1.0], ["Si", 0.1716, 0.3334, 0.9987], ["Si", 0.3328, 0.6659, 0.9992], ["Si", 0.3321, 0.1651, 0.0009], ["Si", 0.5021, 0.502, 0.9989], ["Si", 0.6686, 0.8332, 0.0003], ["Si", 0.5002, 0.9992, 0.0011], ["Si", 0.6628, 0.3316, 0.9989], ["Si", 0.8325, 0.6653, 0.0012], ["Si", 0.8327, 0.1672, 0.9997], ["C", 0.1666, 0.6646, 0.0135], ["C", 0.3336, 0.9992, 0.0145], ["C", 0.166, 0.1653, 0.014], ["C", 0.3351, 0.5011, 0.0129], ["C", 0.5004, 0.8321, 0.0137], ["C", 0.4985, 0.3341, 0.0135], ["C", 0.667, 0.6668, 0.014], ["C", 0.8333, 0.0001, 0.0137], ["C", 0.666, 0.1664, 0.0138], ["C", 0.8315, 0.4981, 0.0136], ["C", 0.9992, 0.8308, 0.0148], ["C", 0.0026, 0.3358, 0.012], ["Si", 0.1663, 0.6654, 0.0559], ["Si", 0.3334, 0.0, 0.0565], ["Si", 0.1664, 0.1666, 0.056], ["Si", 0.3335, 0.5, 0.0556], ["Si", 0.5001, 0.8329, 0.0561], ["Si", 0.4997, 0.3338, 0.0558], ["Si", 0.6665, 0.6665, 0.0562], ["Si", 0.8331, 0.0, 0.0559], ["Si", 0.6666, 0.1667, 0.0559], ["Si", 0.833, 0.4993, 0.0558], ["Si", 0.9997, 0.8328, 0.0565], ["Si", 0.0008, 0.3342, 0.0552], ["C", 0.1667, 0.5, 0.0701], ["C", 0.3333, 0.8333, 0.0701], ["C", 0.1667, 1.0, 0.0701], ["C", 0.3333, 0.3333, 0.0701], ["C", 0.5, 0.6667, 0.0701], ["C", 0.5, 0.1667, 0.0701], ["C", 0.6667, 0.5, 0.0701], ["C", 0.8333, 0.8333, 0.0701], ["C", 0.6667, 1.0, 0.0701], ["C", 0.8333, 0.3333, 0.0701], ["C", 0.0, 0.6667, 0.0701], ["C", 0.0, 0.1667, 0.0701], ["Si", 0.1667, 0.5, 0.1123], ["Si", 0.3333, 0.8333, 0.1123], ["Si", 0.1667, 1.0, 0.1123], ["Si", 0.3333, 0.3333, 0.1123], ["Si", 0.5, 0.6667, 0.1123], ["Si", 0.5, 0.1667, 0.1123], ["Si", 0.6667, 0.5, 0.1123], ["Si", 0.8333, 0.8333, 0.1123], ["Si", 0.6667, 1.0, 0.1123], ["Si", 0.8333, 0.3333, 0.1123], ["Si", 0.0, 0.6667, 0.1123], ["Si", 0.0, 0.1667, 0.1123], ["C", 0.1667, 0.6667, 0.1263], ["C", 0.3333, 0.0, 0.1263], ["C", 0.1667, 0.1667, 0.1263], ["C", 0.3333, 0.5, 0.1263], ["C", 0.5, 0.8333, 0.1263], ["C", 0.5, 0.3333, 0.1263], ["C", 0.6667, 0.6667, 0.1263], ["C", 0.8333, 0.0, 0.1263], ["C", 0.6667, 0.1667, 0.1263], ["C", 0.8333, 0.5, 0.1263], ["C", 0.0, 0.8333, 0.1263], ["C", 0.0, 0.3333, 0.1263], ["Si", 0.1667, 0.6667, 0.1684], ["Si", 0.3333, 0.0, 0.1684], ["Si", 0.1667, 0.1667, 0.1684], ["Si", 0.3333, 0.5, 0.1684], ["Si", 0.5, 0.8333, 0.1684], ["Si", 0.5, 0.3333, 0.1684], ["Si", 0.6667, 0.6667, 0.1684], ["Si", 0.8333, 0.0, 0.1684], ["Si", 0.6667, 0.1667, 0.1684], ["Si", 0.8333, 0.5, 0.1684], ["Si", 0.0, 0.8333, 0.1684], ["Si", 0.0, 0.3333, 0.1684], ["C", 1.0, 0.5, 0.1823], ["C", 0.1667, 0.8333, 0.1823], ["C", 0.0, 0.0, 0.1823], ["C", 0.1667, 0.3333, 0.1823], ["C", 0.3333, 0.6667, 0.1823], ["C", 0.3333, 0.1667, 0.1823], ["C", 0.5, 0.5, 0.1823], ["C", 0.6667, 0.8333, 0.1823], ["C", 0.5, 1.0, 0.1823], ["C", 0.6667, 0.3333, 0.1823], ["C", 0.8333, 0.6667, 0.1823], ["C", 0.8333, 0.1667, 0.1823], ["Si", 1.0, 0.5, 0.2245], ["Si", 0.1667, 0.8333, 0.2245], ["Si", 0.0, 0.0, 0.2245], ["Si", 0.1667, 0.3333, 0.2245], ["Si", 0.3333, 0.6667, 0.2245], ["Si", 0.3333, 0.1667, 0.2245], ["Si", 0.5, 0.5, 0.2245], ["Si", 0.6667, 0.8333, 0.2245], ["Si", 0.5, 1.0, 0.2245], ["Si", 0.6667, 0.3333, 0.2245], ["Si", 0.8333, 0.6667, 0.2245], ["Si", 0.8333, 0.1667, 0.2245], ["C", 0.1667, 0.6667, 0.2386], ["C", 0.3333, 0.0, 0.2386], ["C", 0.1667, 0.1667, 0.2386], ["C", 0.3333, 0.5, 0.2386], ["C", 0.5, 0.8333, 0.2386], ["C", 0.5, 0.3333, 0.2386], ["C", 0.6667, 0.6667, 0.2386], ["C", 0.8333, 0.0, 0.2386], ["C", 0.6667, 0.1667, 0.2386], ["C", 0.8333, 0.5, 0.2386], ["C", 0.0, 0.8333, 0.2386], ["C", 0.0, 0.3333, 0.2386], ["H", 0.1667, 0.6667, 0.2625], ["H", 0.3333, 0.0, 0.2625], ["H", 0.1667, 0.1667, 0.2625], ["H", 0.3333, 0.5, 0.2625], ["H", 0.5, 0.8333, 0.2625], ["H", 0.5, 0.3333, 0.2625], ["H", 0.6667, 0.6667, 0.2625], ["H", 0.8333, 0.0, 0.2625], ["H", 0.6667, 0.1667, 0.2625], ["H", 0.8333, 0.5, 0.2625], ["H", 0.0, 0.8333, 0.2625], ["H", 0.0, 0.3333, 0.2625], ["Zr", 0.0096, 0.2206, 0.6731], ["O", 0.7987, 0.981, 0.7677], ["O", 0.6791, 0.3398, 0.648], ["O", 0.1573, 0.8375, 0.6484], ["O", 0.6833, 0.4572, 0.7926], ["O", 0.6551, 0.7659, 0.8063], ["O", 0.5003, 0.4832, 0.6462], ["Zr", 0.3872, 0.9302, 0.7292], ["O", 0.1667, 0.1725, 0.9052], ["O", 0.8256, 0.1499, 0.6476], ["O", 0.8743, 0.7928, 0.9098], ["O", 0.5919, 0.763, 0.9045], ["Zr", 0.9309, 0.0038, 0.7315], ["O", 0.4862, 0.4087, 0.7052], ["Y", 0.4658, 0.0726, 0.8673], ["O", 0.057, 0.6584, 0.7041], ["Y", 0.6366, 0.9695, 0.6786], ["O", 0.202, 0.8451, 0.7573], ["O", 0.8299, 0.6688, 0.9639], ["O", 0.8443, 0.4158, 0.8418], ["Y", 0.3775, 0.3219, 0.929], ["O", 0.1652, 0.8302, 0.9652], ["O", 0.7151, 0.2361, 0.7746], ["Zr", 0.6836, 0.6681, 0.931], ["O", 0.4313, 0.9161, 0.9076], ["O", 0.4038, 0.1524, 0.9073], ["Zr", 0.4971, 0.824, 0.9372], ["O", 0.9131, 0.0137, 0.8496], ["O", 0.6435, 0.8134, 0.6485], ["Y", 0.4481, 0.2599, 0.8059], ["O", 0.6619, 0.8238, 0.9627], ["Zr", 0.1353, 0.97, 0.6769], ["O", 0.2059, 0.1479, 0.8107], ["Zr", 0.7992, 0.681, 0.8045], ["O", 0.6597, 0.8031, 0.7146], ["O", 0.114, 0.1482, 0.7012], ["Zr", 0.0011, 0.695, 0.745], ["O", 0.9929, 0.3785, 0.695], ["Y", 0.0766, 0.9759, 0.8805], ["O", 0.9707, 0.8927, 0.7971], ["Zr", 0.8682, 0.4129, 0.7972], ["O", 0.6383, 0.006, 0.8472], ["O", 0.5085, 0.0235, 0.6487], ["O", 0.7583, 0.65, 0.8487], ["Y", 0.2801, 0.3284, 0.7321], ["O", 0.7289, 0.4118, 0.7137], ["O", 0.9553, 0.4835, 0.7551], ["Zr", 0.0024, 0.097, 0.8024], ["O", 0.3416, 0.6759, 0.962], ["O", 0.9275, 0.2438, 0.9039], ["Y", 0.1862, 0.9098, 0.8067], ["O", 0.8337, 0.1715, 0.9633], ["O", 0.5819, 0.0997, 0.7124], ["Zr", 0.6106, 0.4553, 0.7445], ["O", 0.4825, 0.5496, 0.7546], ["O", 0.4953, 0.8721, 0.7626], ["O", 0.1881, 0.3285, 0.9621], ["O", 0.656, 0.3261, 0.963], ["Y", 0.8089, 0.3251, 0.9317], ["Y", 0.8134, 0.2721, 0.7292], ["Y", 0.0097, 0.1585, 0.9373], ["O", 0.9211, 0.2405, 0.8109], ["O", 0.9802, 0.6554, 0.7975], ["O", 0.3338, 0.6541, 0.6482], ["O", 0.2256, 0.948, 0.8527], ["O", 0.1659, 0.3449, 0.646], ["O", 0.3327, 0.1555, 0.9641], ["Y", 0.6308, 0.0309, 0.7975], ["O", 0.8329, 0.6771, 0.6479], ["Y", 0.4994, 0.2234, 0.6801], ["Y", 0.8467, 0.2143, 0.8608], ["O", 0.1503, 0.8607, 0.9106], ["O", 0.3772, 0.7911, 0.7007], ["Zr", 0.6069, 0.7658, 0.7576], ["O", 0.3132, 0.1477, 0.6489], ["O", 0.6862, 0.2508, 0.8875], ["O", 0.4379, 0.053, 0.809], ["O", 0.5882, 0.4902, 0.9049], ["Y", 0.6947, 0.8275, 0.8567], ["Y", 0.5007, 0.6113, 0.6805], ["O", 0.5138, 0.5134, 0.9619], ["O", 0.9953, 0.9861, 0.9643], ["Zr", 0.1849, 0.5897, 0.6823], ["Zr", 0.993, 0.6989, 0.9338], ["O", 0.5239, 0.3039, 0.8508], ["O", 0.996, 0.8671, 0.7152], ["O", 0.0072, 0.02, 0.6486], ["O", 0.4321, 0.2746, 0.7575], ["O", 0.0232, 0.5191, 0.6466], ["O", 0.281, 0.4968, 0.7032], ["Zr", 0.3266, 0.9935, 0.9359], ["Zr", 0.7071, 0.4463, 0.872], ["O", 0.0736, 0.1695, 0.7586], ["O", 0.8431, 0.0948, 0.7061], ["O", 0.4906, 0.9864, 0.9638], ["O", 0.9889, 0.5188, 0.9611], ["O", 0.3076, 0.0374, 0.7041], ["Y", 0.8561, 0.5261, 0.673], ["O", 0.7862, 0.6749, 0.7549], ["O", 0.8752, 0.5322, 0.9063]]}, "definitions": "The barrier for holes is the channel's valence edge less the insulator's, and that for electrons is the insulator's conduction edge less the channel's. By our own rule, the glass's valence edge passes over one filled level for every 20 anions, which in oxides usually puts it 0.2 to 0.7 eV under the highest, and with nitrogen can put it further. Its conduction edge passes over up to as many empty levels that are spread over fewer than ten atoms.", "run_times": ["r²SCAN and HSE06 on the channel's crystal (8 atoms): 8 s on 16 vCPUs (Intel Xeon).", "melt, quench and vibrations of the glass with PET-MAD, 6 runs (99 atoms): 1,968 to 2,516 s each on 4 vCPUs (AMD EPYC).", "r²SCAN relaxation of the glass in the DFT code, 6 runs (99 atoms): 97 to 996 s each on 16 vCPUs (AMD EPYC, Intel Xeon).", "levels of the glass in the DFT code, once with HSE06 and twice with dielectric-dependent PBE0, 6 runs (99 atoms): 216 to 471 s each on 16 vCPUs (AMD EPYC, Intel Xeon).", "melt and quench of the insulator on the channel with PET-MAD, 10 runs (268 atoms): 637 to 2,072 s each on 16 vCPUs (AMD EPYC, Intel Xeon).", "r²SCAN relaxation of the stack in the DFT code, 10 runs (364 atoms): 155 to 815 s each on 16 vCPUs (AMD EPYC, Intel Xeon)."]}